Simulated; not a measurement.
{"formula": "YCoBC", "space_group": "P4/nmm", "property": "magnetocrystalline anisotropy and orbital moments", "method": {"name": "r²SCAN with spin–orbit coupling, in the projected form, by second variation, summed by tetrahedra", "program": "dft", "known_error": "On 20 ferromagnetic metals in our tests, given their measured structures and orders, it had the measured easy direction for 16 and the anisotropy constant within a factor of two for 10, but another order can reverse its sign. r²SCAN has no unique form for spins that can tilt. On 60 random magnets with small cells, in the DFT code but with smearing, older PAW data and coarser k-meshes, the spin–orbit part in its multicollinear form, which we trust less, differed from the projected form's by a median of 21%, and had the other sign for 6. In the projected form, second variation came within 10% of self-consistent runs for 56 of the 58 of those that had both."}, "notes": ["The anisotropy is for 0 K, and includes the dipolar energy. We haven't tested the orbital moments against measurements.", "The remaining notes are on the crystal's structure and ground state.", "r²SCAN puts the magnetic metals Cr, Fe and Co too low in energy beside many of their compounds, so one that has been made can seem unstable, most of all where that element is among its competing phases.", "r²SCAN can give a metal moments that are too large, or that the real one lacks, and can choose the wrong order."], "structure": {"origin_choice": 2, "cell": {"a": 3.532, "c": 7.772}, "sites": [["Y", "2c", 0.25, 0.25, 0.337], ["Co", "2a", 0.75, 0.25, 0], ["B", "2c", 0.25, 0.25, 0.8443], ["C", "2c", 0.25, 0.25, 0.6525]], "relaxed_in": "r²SCAN", "starting_structure": "a calculated one from the Alexandria database"}, "values": {"anisotropy_constant_MJ_per_m3": -0.75, "anisotropy_energy_meV_per_magnetic_atom": -0.23, "easy_plane_at_right_angles_to": "c", "direction_is_clear_of_the_k_point_error": true, "orbital_moments_μB": {"spins along c": {"Y": 0.0, "Co": 0.058}, "spins along a": {"Y": -0.003, "Co": 0.068}}}, "ground_state": {"method": "r²SCAN", "program": "dft", "energy_above_hull_meV_per_atom": 61, "magnetic_order": "antiferromagnetic"}, "notes_on_the_results": {"notes": ["In the calculated order, spins are parallel out to 7.49 Å, and opposed in all of the Co–Co pairs at 7.77 Å and in none at 7.90 Å. The real crystal's pattern can be another.", "Spin–orbit coupling is added to the collinear state by second variation. In r²SCAN the spin moments within atomic spheres are Co ±1.33, B ±0.04 μB.", "The spins lie in the plane at right angles to c. Along c they cost 0.228 meV per magnetic atom more, so K = −0.75 MJ/m³, to within about 0.04 from the k-points and how they are summed.", "In meV per magnetic atom, the energy along a less that along c is made of −0.190 from spin–orbit coupling in second variation with smearing, −0.003 from removing the smearing and −0.036 from the dipolar fields between the atoms (without a sample's shape). Half the change in each element's spin–orbit energy is Y −0.018, Co −0.165, B +0.000, C −0.001. That splits what two elements cause together equally between them, and would add up to the first part if second order were exact.", "Orbital moments are means over a site's atoms, projected on orthogonalised (Löwdin) atomic orbitals, in second variation, and positive where parallel to the atom's spin.", "The dipolar part is summed over the spin density of the run without spin–orbit coupling. It leaves out each atom's field on itself, taking an atom to be all the points that lie nearest to it. With touching spheres as the atoms, it would be −0.037 meV per magnetic atom, in place of −0.036.", "In its projected form, r²SCAN sees the spin density only along the direction that is being tested, so a tilt of the spins away from that direction has no exchange field.", "The finest k-mesh has 2,904 points. The directions' energies are summed on it by tetrahedra, which have no smearing but converge more slowly with the k-mesh. The density, the spin and orbital moments and the elements' shares have a Gaussian smearing of 0.1 eV. The PAW data and the cutoff, of 561 eV, are the defaults of the DFT code."]}, "run_times": {"this_property": ["r²SCAN single point (16 atoms, 363 k-points, spin-polarised): 37 s on 4 vCPUs (Intel Xeon).", "NumPy and SciPy, dipolar sum over the spin density: 10 s on 4 vCPUs (Intel Xeon).", "r²SCAN single point with force-theorem magnetic anisotropy, continued from the converged state (16 atoms, 363 k-points, 2,904-point k-mesh for the non-self-consistent bands, spin-polarised): 8.3 min on 4 vCPUs (Intel Xeon).", "Together these used 36 vCPU-minutes."]}}